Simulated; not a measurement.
{"formula": "Sr3Ag2Bi3", "space_group": "Cmcm", "property": "Bader charges", "method": {"name": "r²SCAN+rVV10, with Bader's analysis of the density", "program": "our DFT code", "known_error": "In our tests on over 100 crystals, our DFT code's and VASP's mean charges of an element differed by 0.01 e in the median, and by about 0.3 e at most, in perchlorates, where our DFT code's match a calculation with all the electrons."}, "notes": ["Sites are numbered by element in the order of the structure's list, and are given only where an element's atoms differ by 0.05 e or more.", "A Bader charge is not an oxidation state: in a salt it's usually smaller, and in an alloy it also counts how the atoms share the space.", "Our own script averages the atoms' charges, and gives any maximum of the density on a bond between two like atoms of a non-metal or metalloid to those atoms.", "Electrons between the atoms, as in an electride, count as an atom's unless the density has a maximum there.", "The values leave out spin–orbit coupling."], "values": {"mean_charges_e": {"Sr": 1.38, "Ag": -0.46, "Bi": -1.07}, "charges_of_unlike_sites_e": {"Bi1": -1.35, "Bi2": -0.93}, "mean_basin_volumes_Å3": {"Sr": 21.7, "Ag": 27.0, "Bi": 42.6}}, "structure": {"cell": {"a": 4.825, "b": 12.367, "c": 16.538}, "sites": [["Sr", "4c", 0, 0.1534, 0.25], ["Sr", "8f", 0, 0.4185, 0.1028], ["Ag", "8f", 0, 0.2725, 0.6038], ["Bi", "4c", 0, 0.8615, 0.25], ["Bi", "8f", 0, 0.1265, 0.0463]], "relaxed_in": "r²SCAN+rVV10", "starting_structure": "a calculated one from the Alexandria database"}, "ground_state": {"method": "r²SCAN+rVV10", "program": "our DFT code", "energy_above_hull_meV_per_atom": 66, "magnetic_order": "none"}, "run_times": {"this_property": ["Our DFT code, r²SCAN+rVV10 single point with Bader charges (16 atoms, 192 k-points): 36 s on 16 vCPUs (Intel Xeon)."]}}